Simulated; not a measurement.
{"formula": "Rb2Pd2NpSe4", "space_group": "C2/m", "property": "electric field gradients and quadrupole couplings", "method": {"name": "r²SCAN+rVV10", "program": "dft", "known_error": "In our tests on 74 crystals, none a known magnet or with a U, 83 quadrupole couplings lay typically 10% from the measured ones, but small ones can be far off, and in four salts with nearly degenerate d orbitals Fe's Mössbauer splittings were mostly 1.6 to 3 times too large."}, "notes": ["The gradients are for atoms at rest. Vzz is the tensor's principal value of largest size. A coupling is the size of eQVzz/h, for the isotope's tabulated quadrupole moment Q (Stone, IAEA, INDC(NDS)-0833, 2021). A site's number counts its element's sites in the structure's order.", "Spin–orbit coupling is left out, which can move the gradients at and beside Np. In our tests it moved some heavy elements' by next to nothing, and Bi's in Bi₂Se₃ by over half.", "The gradients are those of the magnetic state, whose order, uneven filling of the orbitals or slight distortion can give a site a gradient or an asymmetry that the structure's symmetry forbids. Where it makes a site's atoms differ, the largest is given. An NQR line leaves out the hyperfine field of that order, which would split it.", "The remaining notes are on the crystal's structure and ground state.", "A partly filled 5f shell has several states in r²SCAN, and a calculation can end in one that is up to 0.1 eV per atom above the lowest, with another gap and another ranking of the magnetic orders. In our tests, r²SCAN's volumes for metals with moments on uranium, plutonium or americium ran from 6% too small to 15% too large.", "The ground state's moments on neptunium are the spins alone, without the orbital moments that spin–orbit coupling brings. The real moments on neptunium, and their order, may be quite different, and in many such metals they vanish.", "DFT can miss strong correlation in the 5f bands of neptunium, so the real states at the Fermi level may be quite different.", "r²SCAN+rVV10 can give a metal moments that are too large, or that the real one lacks, and can choose the wrong order."], "caution": "Some of these results are doubtful; see the notes after them.", "structure": {"cell": {"a": 15.18, "b": 4.188, "c": 7.992, "beta": 108.89}, "sites": [["Rb", "4i", 0.1327, 0, 0.5693], ["Pd", "4i", 0.3107, 0, -0.0052], ["Np", "2a", 0, 0, 0], ["Se", "4i", 0.1955, 0, 0.175], ["Se", "4i", 0.4856, 0, 0.233]], "relaxed_in": "r²SCAN+rVV10", "starting_structure": "a calculated one from the Alexandria database"}, "values": {"sites": {"Rb": {"Vzz_1e21_V_per_m2": -3.19, "asymmetry": 0.43, "Vzz_axis": "at 53° to its shortest bond (to Se)", "isotope": "87Rb", "quadrupole_coupling_size_MHz": 10.3, "highest_NQR_line_MHz": 5.3}, "Pd": {"Vzz_1e21_V_per_m2": null}, "Np": {"Vzz_1e21_V_per_m2": null}, "Se1": {"Vzz_1e21_V_per_m2": -20.7, "asymmetry": 0.24}, "Se2": {"Vzz_1e21_V_per_m2": 10.7, "asymmetry": 0.23}}}, "ground_state": {"method": "r²SCAN+rVV10", "program": "dft", "energy_above_hull_meV_per_atom": 70, "magnetic_order": "antiferromagnetic", "kind_of_order_is_decided_in_this_method": false}, "notes_on_the_results": {"notes": ["In 10²¹ V/m², Vzz comes out as −9.28 (asymmetry 0.96) at Pd. That isn't given as a value, since it's what is left of large parts that cancel, on which our codes have disagreed.", "In 10²¹ V/m², Vzz comes out as −8.61 (asymmetry 0.95) at Np. That isn't given as a value, since the f shell may be partly filled, and this calculation can't be relied on for which of its orbitals are filled.", "At Se1 and Se2, a coarser mesh of k-points may change the gradient by up to a quarter, or by 0.04 × 10²¹ V/m² where it is small.", "Where the asymmetry is near 1, Vzz's sign and axis say little.", "The remaining notes are on the crystal's structure and ground state.", "The magnetic order is undecided, since the lowest states are too close to rank with confidence."]}, "run_times": {"this_property": ["r²SCAN+rVV10 single point with electric field gradients, 2 runs (18 atoms, spin-polarised): 4.9 min (216 k-points) and 6.1 min (432 k-points) on 16 vCPUs (Intel Xeon)."]}}